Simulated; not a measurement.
{"formula": "AlAs", "space_group": "F-43m", "property": "a dopant's or impurity's charge states, levels and formation energy", "of": {"defect": "Li on Al's site"}, "series": ["Guests on Al's site in AlAs (F-43m)", "Li on Al's site in different crystals"], "results": {"r²SCAN": {"method": {"name": "r²SCAN supercell at one k-point, searched from several starting structures in PBEsol, corrected for its size, and set against HSE06's band edges, with the energies of the states that are stable or nearly so from a larger supercell of 128 atoms", "program": "VASP 6.6.1 for the supercells and the alignment of the band edges, and our DFT code for the host's permittivities, gap in HSE06 and competing phases, with our own scripts for the search, the relaxations and the size correction", "known_error": "As it's run here, against 16 measured levels of s and p elements on a site (12 in Si or Ge), this method was 0.09 eV off on average, or 7% of the gap (34% at worst), where guessing mid-gap is 31% off. That passed our mark. It gave no value for 2 more. The tests of the method as it's run here weren't blind: the calculation, and our rules for which values count, were refined after results on those cases had been seen, though nothing was fitted to them. Localised holes have come out as much as 0.8 eV too deep, which for Zn in Ga₂O₃ was 108% of the measured depth. Formation energies were checked only for 8 interstitial 3d metals in Si, and were 0.43 eV (16%) from measured ones on average, and mostly too low.", "formation_energies": "They are VASP's, all lowered by 0.01 eV, which is our DFT code's difference from it on single points at a charge of −2, each with its own elements. That is because VASP's PAW files here are lighter."}, "values": {"host_band_gap_in_HSE06_eV": 2.09, "stable_charges": [0, -1, -2], "further_charges_may_be_stable": true, "transition_levels": [{"charges": "0/-1", "above_valence_band_eV": null, "below_conduction_band_eV": null}, {"charges": "-1/-2", "rests_on": "the carrier's orbital in the distorted cell without it, which avoids self-interaction", "above_valence_band_eV": 0.99, "below_conduction_band_eV": 1.1, "kind": "hole localised at the defect"}], "formation_energy_with_fermi_level_at_valence_band_top_eV": {"0": null, "-1": 2.63, "-2": 3.62}, "formation_energy_with_fermi_level_in_mid_gap_eV": 1.53, "growth_for_these_energies": {"favours_the_defect": "most", "chemical_potentials_from_elements_at_0_K_eV": {"Li": -1.24, "Al": -1.25}, "in_equilibrium_with": ["solid LiAs₇ (structure by analogy)", "solid Li₃AlAs₂ (structure from our own calculations)"]}, "unpaired_electrons": {"-1": 1, "-2": 0}}, "bader_charges": {"method": "Bader's partition of r²SCAN's density in our DFT code, on VASP's structures and spins, in units of e. They are usually much smaller than formal charges.", "by_the_cell's_charge": {"−2": {"guest": 0.85, "atom_that_it_replaces": 2.11, "nearest_neighbours": [{"element": "As", "count": 4, "mean_charge": -2.09, "in_the_perfect_crystal": -2.11}]}}}, "second_code": {"method": "Our DFT code repeated the stable states in r²SCAN as single points on VASP's structures and spins, with its own PAW files and its own energies of the elements. It then searched each for a lower electronic state, with the spin free and the atoms held. The structures, the band edges, any change in a larger supercell and any hydrogen-like estimate are taken from the first calculation, so those aren't checked. For a localised carrier only the closed shell at its structure was repeated, since its energy is taken from that.", "levels_above_valence_band": {"(−1/−2)": {"VASP_eV": 0.99, "dft_eV": 0.97, "difference_as_percent_of_the_gap": -0.9}}, "formation_energy_from_the_elements_in_mid_gap": {"VASP_eV": 1.55, "dft_eV": 1.54, "difference_as_percent": -0.7}, "search_by_charge": {"−2": "It found no state more than 0.05 eV lower."}}}, "HSE06": {"method": {"name": "HSE06 supercell at one k-point, with the atoms relaxed from where r²SCAN left them after a search in PBEsol, and from its own state with a further hole, and corrected for its size, with r²SCAN's changes of energy in a larger supercell of 128 atoms", "program": "Our DFT code, after the semilocal runs in VASP 6.6.1, with our own scripts for the search, the relaxations and the size correction", "known_error": "As it's run here, against 18 measured levels of s and p elements on a site (13 in Si or Ge), this method was 0.08 eV off on average, or 9% of the gap (36% at worst), and mostly too high, where guessing mid-gap is 32% off. That passed our mark. The tests of the method as it's run here weren't blind: the calculation, and our rules for which values count, were refined after results on those cases had been seen, though nothing was fitted to them. It usually binds a localised hole less deeply than the study in r²SCAN does."}, "values": {"host_band_gap_eV": 2.09, "stable_charges": [0, -1, -2], "further_charges_may_be_stable": true, "transition_levels": [{"charges": "0/-1", "above_valence_band_eV": 0.42, "below_conduction_band_eV": 1.67, "doubt": "Its hole may be widely spread, which in so small a cell makes it too deep"}, {"charges": "-1/-2", "above_valence_band_eV": 0.7, "below_conduction_band_eV": 1.39}], "capture_of_a_carrier": {"charge_before": -1, "captures": "electron", "zero_phonon_line_eV": 1.39, "relaxation_energy_eV": 0.3, "mean_phonon_energy_meV": 37, "huang_rhys_factor": 8.2, "classical_barrier_to_nonradiative_capture_eV": 0.96, "emission_peak_if_radiative_eV": 1.08, "emission_width_at_300_K_eV": 0.32}}}, "DD-RSH-CAM": {"method": {"name": "DD-RSH-CAM supercell at one k-point, with the atoms relaxed from where r²SCAN left them after a search in PBEsol, and from its own state with a further hole, and corrected for its size, with r²SCAN's changes of energy in a larger supercell of 128 atoms", "program": "Our DFT code, after the semilocal runs in VASP 6.6.1, with our own scripts for the search, the relaxations and the size correction", "known_error": "As it's run here, against 16 measured levels of s and p elements on a site (13 in Si or Ge), this method was 0.10 eV off on average, or 10% of the gap (42% at worst), and mostly too high, where guessing mid-gap is 31% off. That passed our mark. It gave no value for 2 more. The tests of the method as it's run here weren't blind: the calculation, and our rules for which values count, were refined after results on those cases had been seen, though nothing was fitted to them. Localised holes have come out over 1 eV too deep, which for Li in MgO is over 150% of the measured depth."}, "values": {"host_band_gap_eV": 2.23, "stable_charges": [0, -1, -2], "further_charges_may_be_stable": true, "transition_levels": [{"charges": "0/-1", "above_valence_band_eV": 0.52, "below_conduction_band_eV": 1.71}, {"charges": "-1/-2", "above_valence_band_eV": 0.81, "below_conduction_band_eV": 1.43}], "capture_of_a_carrier": {"charge_before": -1, "captures": "electron", "zero_phonon_line_eV": 1.43, "relaxation_energy_eV": 0.31, "mean_phonon_energy_meV": 37, "huang_rhys_factor": 8.5, "classical_barrier_to_nonradiative_capture_eV": 1.0, "emission_peak_if_radiative_eV": 1.12, "emission_width_at_300_K_eV": 0.32}}}}, "agreement": "The functionals r²SCAN, HSE06 and DD-RSH-CAM agree that this defect can turn negative (an acceptor level), and that it is stable at a charge of 0, −1 and −2. A level counts here however deep it is, and needn't dope the crystal. Further charges may be stable in each. Of the levels that can be compared, (−1/−2) differs most: r²SCAN, HSE06 and DD-RSH-CAM put it 47%, 33% and 36% of the way up their gaps, and differ by 14% of the gap. Levels that aren't settled in r²SCAN are left out of this comparison, and may differ more. These results aren't independent: the hybrids start from r²SCAN's structures and spins, from each other's, or from their own with a further hole, and try no other charge, and r²SCAN takes HSE06's band edges.", "formation_energy_from_the_elements_in_mid_gap": {"about": "The guest comes from its element at 0 K, and any atom that it replaces returns to its own, so no compound limits their chemical potentials. The Fermi level is in the middle of HSE06's gap, and each method has its own lowest charge there. The elements have r²SCAN's structures and magnetic orders in each method, but for weak moments and moves worth under 0.05 eV, and any change that r²SCAN found in a larger supercell is added in each, unless the notes on HSE06 say otherwise. Unless it's noted otherwise, the r²SCAN and rev-vdW-DF2 values are VASP's, shifted by our DFT code's difference from it on single points in r²SCAN. The HSE06 value comes from the same code and supercells as its levels, with no dispersion forces. The rev-vdW-DF2 value comes from single points in VASP on r²SCAN's structures and spins, at each charge within 0.5 eV of the lowest in r²SCAN. HSE06's and rev-vdW-DF2's formation energies haven't been checked against measurements.", "r²SCAN": {"program": "VASP, shifted towards our DFT code", "charge": -2, "energy_eV": 1.54}, "HSE06": {"program": "our DFT code", "charge": -2, "energy_eV": 1.61, "by_charge_with_fermi_level_at_valence_band_top_eV": {"0": 2.58, "−1": 3.0, "−2": 3.7}}, "rev-vdW-DF2": {"program": "VASP, shifted towards our DFT code", "charge": -2, "energy_eV": 1.37}, "agreement": {"on_the_sign": "they agree", "spread_eV": 0.24, "spread_as_percent_of_the_mean_size": 16}}, "explaining_quantities": {"about": "These are for the first supercell, and the charges that came out stable, except those whose energy is only an estimate. Each functional relaxes from the last one's structure, and stops once it's predicted to gain under 8 meV more (16 in r²SCAN, after its first step), so distances may be a few hundredths of an Å off its own minimum, or still the last one's. One k-point can split bonds that should be equal, by as much as 6% for a soft centre in a narrow gap, and so a splitting of that size doesn't show a real distortion. A guest's move off its site may be false too. Orbitals are Kohn–Sham ones at the supercell's one k-point, which misses the band edges, and count from that functional's own valence-band top with no correction for the cell's charge, so they aren't transition levels. The nearest atoms needn't all be bonded.", "host_band_edges_on_r²SCAN's_structure_with_the_mean_potentials_aligned": {"r²SCAN": {"valence_band_top_eV": 0.0, "conduction_band_bottom_eV": 1.81}, "HSE06": {"valence_band_top_eV": -0.24, "conduction_band_bottom_eV": 1.85}}, "host_static_permittivity_in_r²SCAN_principal_values": [10.2, 10.2, 10.2], "r²SCAN": {"moments_and_shares": "within VASP's atomic spheres", "nearest_atoms_of_the_replaced_atom_Å": {"As": [2.46, 2.46, 2.46, 2.46]}, "by_charge": {"-1": {"nearest_atoms_Å": {"As": [2.42, 2.43, 2.45, 2.65]}, "guest_off_its_site_Å": 0.05, "largest_move_of_a_host_atom_Å": 0.19, "percent_of_the_trapped_carrier_on_the_guest": 4}, "-2": {"nearest_atoms_Å": {"As": [2.42, 2.42, 2.44, 2.45]}, "guest_off_its_site_Å": 0.08, "largest_move_of_a_host_atom_Å": 0.08, "the_cell's_moment_μB": 0, "highest_filled_orbital": {"eV": 0.3, "percent_on_the_guest": 4}, "lowest_empty_orbital": {"eV": 2.44, "percent_on_the_guest": 0}}}}, "HSE06": {"moments_and_shares": "Hirshfeld's and Voronoi's, in our DFT code", "nearest_atoms_of_the_replaced_atom_Å": {"As": [2.46, 2.46, 2.46, 2.46]}, "by_charge": {"0": {"nearest_atoms_Å": {"As": [2.44, 2.53, 2.61, 2.62]}, "guest_off_its_site_Å": 0.09, "largest_move_of_a_host_atom_Å": 0.21, "the_cell's_moment_μB": 2, "moment_on_the_guest_μB": 0.09, "highest_filled_orbital": {"eV": -0.06, "percent_on_the_guest": 1}, "lowest_empty_orbital": {"eV": 0.53, "percent_on_the_guest": 10}}, "-1": {"no_atom_moved_in_this_functional": true, "nearest_atoms_Å": {"As": [2.42, 2.43, 2.45, 2.65]}, "guest_off_its_site_Å": 0.05, "largest_move_of_a_host_atom_Å": 0.19, "the_cell's_moment_μB": 1, "moment_on_the_guest_μB": 0.04, "highest_filled_orbital": {"eV": 0.04, "percent_on_the_guest": 8}, "lowest_empty_orbital": {"eV": 0.79, "percent_on_the_guest": 8}}, "-2": {"no_atom_moved_in_this_functional": true, "nearest_atoms_Å": {"As": [2.42, 2.42, 2.44, 2.45]}, "guest_off_its_site_Å": 0.08, "largest_move_of_a_host_atom_Å": 0.08, "the_cell's_moment_μB": 0, "highest_filled_orbital": {"eV": 0.21, "percent_on_the_guest": 6}, "lowest_empty_orbital": {"eV": 2.74, "percent_on_the_guest": 1}}}}, "DD-RSH-CAM": {"moments_and_shares": "Hirshfeld's and Voronoi's, in our DFT code", "nearest_atoms_of_the_replaced_atom_Å": {"As": [2.46, 2.46, 2.46, 2.46]}, "by_charge": {"0": {"nearest_atoms_Å": {"As": [2.44, 2.48, 2.62, 2.63]}, "guest_off_its_site_Å": 0.1, "largest_move_of_a_host_atom_Å": 0.24, "the_cell's_moment_μB": 2, "moment_on_the_guest_μB": 0.09, "highest_filled_orbital": {"eV": -0.06, "percent_on_the_guest": 2}, "lowest_empty_orbital": {"eV": 0.7, "percent_on_the_guest": 10}}, "-1": {"no_atom_moved_in_this_functional": true, "nearest_atoms_Å": {"As": [2.42, 2.43, 2.45, 2.65]}, "guest_off_its_site_Å": 0.05, "largest_move_of_a_host_atom_Å": 0.19, "the_cell's_moment_μB": 1, "moment_on_the_guest_μB": 0.04, "highest_filled_orbital": {"eV": 0.05, "percent_on_the_guest": 9}, "lowest_empty_orbital": {"eV": 0.99, "percent_on_the_guest": 8}}, "-2": {"no_atom_moved_in_this_functional": true, "nearest_atoms_Å": {"As": [2.42, 2.42, 2.44, 2.45]}, "guest_off_its_site_Å": 0.08, "largest_move_of_a_host_atom_Å": 0.08, "the_cell's_moment_μB": 0, "highest_filled_orbital": {"eV": 0.22, "percent_on_the_guest": 6}, "lowest_empty_orbital": {"eV": 2.88, "percent_on_the_guest": 1}}}}}, "structure": {"host": {"relaxed_in": "r²SCAN", "relaxed_by": "our DFT code", "cell": {"a": 5.679}, "sites": [["Al", "4a", 0, 0, 0], ["As", "4c", 0.25, 0.25, 0.25]], "starting_structure": "a measured one from the Crystallography Open Database"}, "defect_in_r²SCAN": {"supercell_vectors_Å": [[-8.518, 0.0, 8.518], [0.0, 8.518, 8.518], [-8.518, 8.518, 0.0]], "the_16_nearest_atoms_from_the_guest_by_charge_Å": {"-1": [["As", 1.42, 1.43, 1.35], ["As", -1.36, 1.42, -1.43], ["As", -1.42, -1.43, 1.39], ["As", 1.53, -1.5, -1.56], ["Al", -2.8, 0.01, 2.78], ["Al", 0.05, 2.83, 2.76], ["Al", 2.82, 0.09, 2.78], ["Al", -2.78, 2.82, -0.07], ["Al", -0.04, -2.8, 2.81], ["Al", -2.84, -2.8, 0.01], ["Al", -2.8, 0.09, -2.84], ["Al", 2.81, 2.86, 0.02], ["Al", -0.04, 2.86, -2.83], ["Al", 2.87, -2.83, -0.01], ["Al", 2.85, 0.09, -2.87], ["Al", -0.01, -2.83, -2.9]], "-2": [["As", -1.44, -1.34, 1.41], ["As", 1.41, -1.34, -1.44], ["As", 1.37, 1.48, 1.37], ["As", -1.39, 1.46, -1.39], ["Al", -0.07, -2.74, 2.81], ["Al", 2.81, -2.74, -0.07], ["Al", 0.05, -2.74, -2.83], ["Al", -2.83, -2.75, 0.05], ["Al", 2.79, 0.13, 2.79], ["Al", -2.81, 0.13, -2.81], ["Al", -2.83, 0.02, 2.81], ["Al", 2.81, 0.02, -2.83], ["Al", 0.03, 2.88, 2.79], ["Al", 2.8, 2.88, 0.03], ["Al", -0.06, 2.87, -2.81], ["Al", -2.81, 2.87, -0.05]]}}}, "notes": {"on all the methods": ["Charges from +2 to −2 were calculated, in a supercell of 54 atoms whose images lie 12.0 Å apart. There, at one mean-value k-point, away from Γ, VASP relaxed 26 defect structures with PBEsol, and then, with r²SCAN, the best at each charge that the defect held. A relaxation stops, often at its first step in the second functional, once it is predicted to gain under 4 meV more in the first or 8 meV in the second (16 after its first step), and that gain is counted. One that runs out of steps may have up to 50 meV left. The size correction (after Kumagai and Oba) uses a static permittivity of 10.3. Of the structures in PBEsol, 12 began from random distortions, at charges of 0, −1 and −2. Where PBEsol left other forms near the best there, the lowest few were relaxed in r²SCAN too. That stage found no clearly lower state that is counted.", "Only the nearest neighbours are listed, so longer bonds may be left out.", "Every value leaves out spin–orbit coupling, which in r²SCAN narrows the host's gap by 0.09 eV (5%).", "The host was relaxed with its symmetry kept. On a coarser k-mesh that both codes took, VASP's gap with the supercell's PAW files differs from our DFT code's in HSE06 by +0.011 eV (+0.5%), and in DD-RSH-CAM by +0.055 eV (+2.5%). The conduction-band bottom is set by our DFT code's gap, so depths below it from VASP's cells would change by as much against VASP's own.", "DD-RSH-CAM's share of exact exchange comes from the electronic permittivity in r²SCAN, and wasn't made self-consistent. Fitted to the screening in the random-phase approximation on r²SCAN's bands, its inverse range is 1.19 Å⁻¹.", "The search can still miss a lower structure. In 91 settled defects of a random sample, twelve further random starting structures at each charge that they held lowered the least energy at some Fermi level by over 0.1 eV in 11, in r²SCAN's first supercell. The median of those falls was 0.4 eV (17% of the gap), and the largest 1.9 eV. Counting unstable charges too, 27 of 424 states fell by over 0.1 eV. This record's values include no such further random structures.", "To scale any error here, 0.1 eV is 4.8% of this crystal's gap in HSE06. The tests and other runs of ours that the methods' notes cite mostly used earlier builds of the programs."], "on r²SCAN": ["Aligned by the mean electrostatic potential, HSE06's valence-band top lies 0.24 eV below r²SCAN's, and its conduction-band bottom 0.05 eV above r²SCAN's, whose gap is 1.81 eV with the supercell's settings. Unless it is said below, a deep level stays put while those edges move, so its depth changes by that edge's shift.", "With r²SCAN, VASP also relaxed the states that are stable or nearly so in a larger supercell, of 128 atoms whose images lie 16.1 Å apart, and corrected them likewise. That changed their energies by +0.07 eV at −1, +0.12 eV at −1 with the hole trapped and −0.04 eV at −2. The results include those changes, while the structures are the first cell's. Any other charge takes the change of the nearest one that was repeated without a trapped carrier. Counting from the valence-band top, the first cell alone gave (0/−1) not settled; (−1/−2) at 1.15 eV. A still larger cell might move (−1/−2) by up to as much again, either way.", "The level (0/−1) isn't given: a further hole may well be held like the one before it, but this method can't show how deeply. At the level (−1/−2) the hole is localised on a single As (one with 3 Al and 1 Li neighbours). Its energy is taken from the orbital that it empties, in the distorted cell with that orbital filled, since r²SCAN would spread it out, and moves with the valence-band top from r²SCAN to HSE06. It isn't known whether the defect can turn positive.", "At a charge of −2, it has 4 As at 2.42 to 2.45 Å, where Al had 4 As at 2.46 Å. At a charge of −1 the defect has the localised hole. 45% of its orbital is on one As, with 23% in all on two more As nearby. The first As's 3 bonds to Al, of 2.40 Å, lengthen by 0.04 Å, and its bond to Li, of 2.42 Å, lengthens by 0.23 Å. The As moves 0.21 Å relative to those neighbours.", "The following capture's numbers are only for information, and aren't settled, since the carrier is loosely trapped, and in an earlier test in GaN such a one's emission came out 0.8 eV too low, or 23% of its gap. At a charge of −1 the defect can capture an electron from the conduction-band bottom, which frees 1.10 eV. The atoms then move, by 2.2 amu^½ Å in mass-weighted distance, and give 0.32 eV to phonons, so the emission peaks at 0.78 eV. That relaxation includes its change of −0.02 eV from the first supercell to the larger one in r²SCAN, since that cell changed the two charges' energies unequally. Of the first supercell's 0.34 eV, 0.09 eV is the correction for the cell's size, mostly for the ions' polarisation beyond it. The motion and its forces are only those within the cell. By the forces that set off that motion, the phonons' mean energy is 38 meV, and so the Huang–Rhys factor is 8.5. That makes the band 0.26 eV wide at half its height in the cold, and 0.33 eV at 300 K. The two states' parabolas cross 0.47 eV up, which is the classical barrier to capture without light. Any error in HSE06's gap passes into these energies.", "These further numbers aren't settled. A state at a charge of 0 isn't counted, since this method can't put a further, loosely held hole on the same footing as the trapped first one. If it is counted, then by r²SCAN's own states, at 0, −1 and −2, without the trapped one, (0/−1) lies 0.28 eV above the valence-band top. A carrier in a wide orbital is counted from its band edge there, and moves with it from r²SCAN to HSE06. The energy of so spread a hole depends on the cell. At its one k-point, the perfect crystal's highest filled level lies 0.07 eV below the valence-band top.", "These numbers aren't settled, and are only for information. With the Fermi level at the valence-band top, the formation energy came out at 2.54 eV or less at a charge of 0. A bound isn't a run's energy, but that of the next charge with a weakly bound carrier added.", "With the Fermi level less than 0.28 eV below the conduction-band bottom its energy is below zero, so it would form until it had pushed the Fermi level back.", "In GaN, two holes that spread as far over their neighbours as this one still came out about 0.2 eV too deep, or 6% of its gap, in the larger supercell.", "The chemical potentials rest on energies at 0 K in r²SCAN, by our DFT code, of the elements, the host and any competing phases, each relaxed within its symmetry and searched for lower magnetic states in small cells. Those phases were picked from lists of known and predicted crystals by earlier calculations and learned potentials' estimates, so one may have been missed. Unmeasured cells that seem to be only the host with a little of the guest weren't counted.", "The potentials depend on a compound of which our lists have no measured structure. If it isn't really so stable, the defect would usually cost less."], "on HSE06": ["Our DFT code then relaxed the perfect cell and six of the defect's structures in HSE06, on the same lattice. The perfect cell's atoms hardly moved. The valence-band top is the perfect cell's highest level, moved by HSE06's step from its k-point to the true top, and the gap of 2.1 eV is HSE06's by our DFT code.", "A carrier that is widely spread in r²SCAN isn't shown to be localised in the hybrid. In so small a cell such a hole's exchange with itself and the size correction tend to make its level too deep, and it may really be shallow.", "At each structure's end our DFT code searched for a lower electronic state, with the net spin free. The atoms were held in that search, so it can miss a state that is lower only once they have moved. For the states that count it found none more than 0.03 eV lower.", "At a charge of 0 the defect was also relaxed from this hybrid's state at a charge of −1, with a further hole put on another As nearby, which gave the state that counts, whose gain on relaxing is from there. It takes the larger supercell's change at −1, whatever is said of its own charge. At a charge of +1 the defect was also relaxed from this hybrid's state at a charge of 0, with a further hole put on another As nearby, which gave no clearly lower state with that hole trapped.", "With r²SCAN, VASP also relaxed the states that are stable or nearly so in a larger supercell, of 128 atoms whose images lie 16.1 Å apart, and corrected them likewise. That changed their energies by +0.12 eV at −1 and −0.04 eV at −2. HSE06 wasn't run in that cell, and its energies at those charges are given the same changes. A still larger cell might move a level by up to as much again, either way. Any other charge takes the change of the nearest one that was repeated without a trapped carrier. Where its own hole is spread and not trapped, that state takes the change of the one without it.", "As the Fermi level rises through the gap, the defect's charge goes from 0 to −1, then −2. (0/−1) lies 0.42 eV above the valence-band top and 1.67 eV below the conduction-band bottom. (−1/−2) lies 0.70 eV above the valence-band top and 1.39 eV below the conduction-band bottom. No positive state was found to be stable in the gap.", "Counting from the valence-band top, the study from r²SCAN's energies, in the same gap, has (0/−1) not settled; (−1/−2) at 0.99 eV. That study's energy at a charge of −1 isn't plain r²SCAN's, whose self-interaction tends to spread a carrier. The trapped hole's energy is taken from its orbital, as calculated in the same structure without that carrier.", "At a charge of −2, it has 4 As at 2.42 to 2.45 Å, where Al had 4 As at 2.46 Å. At a charge of −1, with one unpaired electron and 43% of the atoms' spin on one As, it has 4 As at 2.42 to 2.65 Å, where Al had 4 As at 2.46 Å. At a charge of 0, with two unpaired electrons and 57% of the atoms' spin on three As, it has 4 As at 2.44 to 2.62 Å, where Al had 4 As at 2.46 Å.", "The defect's own relaxation in HSE06 gained 0.52 eV at 0, 0.00 eV at −1 and 0.00 eV at −2. With self-interaction taken out, the study in r²SCAN traps a hole 0.99 eV from the valence-band top, at a charge of −1. Methods can differ by half an eV or more on such a carrier, even on one structure.", "At a charge of −1 the defect can capture an electron from the conduction-band bottom, which frees 1.39 eV. The atoms then move, by 2.2 amu^½ Å in mass-weighted distance, and give 0.30 eV to phonons, so the emission peaks at 1.08 eV. Of that relaxation, 0.04 eV is the correction for the cell's size, mostly for the ions' polarisation beyond it. The motion and its forces are only those within the cell. By the forces that set off that motion, the phonons' mean energy is 37 meV, and so the Huang–Rhys factor is 8.2. That makes the band 0.25 eV wide at half its height in the cold, and 0.32 eV at 300 K. The two states' parabolas cross 0.96 eV up, which is the classical barrier to capture without light. Any error in HSE06's gap passes into these energies. Stiff modes rule the phonons' mean energy, so the Huang–Rhys factor is a lower bound. This hybrid's light, as it's calculated here, wasn't checked against measurement.", "The search can miss holes that are trapped on separate anions, and the hybrid was given a further start for them only where its notes say so, on one choice of atoms. So a state with several holes may lie lower than any here, by some tenths of an eV or more, which would move or add levels on the valence band's side.", "A further hole began with its spin parallel to the others. "], "on DD-RSH-CAM": ["Our DFT code then relaxed the perfect cell and six of the defect's structures in DD-RSH-CAM, on the same lattice. The perfect cell's atoms hardly moved. The valence-band top is the perfect cell's highest level, moved by DD-RSH-CAM's step from its k-point to the true top, and the gap of 2.2 eV is DD-RSH-CAM's by our DFT code. DD-RSH-CAM's share of exact exchange falls from 100% at short range to 12% at long range, which is the inverse of the crystal's electronic permittivity, and is half way between at 0.4 Å.", "At each structure's end our DFT code searched for a lower electronic state, with the net spin free. The atoms were held in that search, so it can miss a state that is lower only once they have moved. For the states that count it found none more than 0.03 eV lower.", "At a charge of 0 the defect was also relaxed from this hybrid's state at a charge of −1, with a further hole put on another As nearby, which gave the state that counts, whose gain on relaxing is from there. It takes the larger supercell's change at −1, whatever is said of its own charge. At a charge of +1 the defect was also relaxed from this hybrid's state at a charge of 0, with a further hole put on another As nearby, which gave no clearly lower state with that hole trapped.", "With r²SCAN, VASP also relaxed the states that are stable or nearly so in a larger supercell, of 128 atoms whose images lie 16.1 Å apart, and corrected them likewise. That changed their energies by +0.12 eV at −1 and −0.04 eV at −2. DD-RSH-CAM wasn't run in that cell, and its energies at those charges are given the same changes. A still larger cell might move a level by up to as much again, either way. Any other charge takes the change of the nearest one that was repeated without a trapped carrier. Where its own hole is spread and not trapped, that state takes the change of the one without it.", "As the Fermi level rises through the gap, the defect's charge goes from 0 to −1, then −2. (0/−1) lies 0.52 eV above the valence-band top and 1.71 eV below the conduction-band bottom. (−1/−2) lies 0.81 eV above the valence-band top and 1.43 eV below the conduction-band bottom. No positive state was found to be stable in the gap.", "Counting from the valence-band top, the study from r²SCAN's energies, in HSE06's gap of 2.1 eV, has (0/−1) not settled; (−1/−2) at 0.99 eV. That puts (−1/−2) 1.10 eV below HSE06's conduction-band bottom. That study's energy at a charge of −1 isn't plain r²SCAN's, whose self-interaction tends to spread a carrier. The trapped hole's energy is taken from its orbital, as calculated in the same structure without that carrier.", "At a charge of −2, it has 4 As at 2.42 to 2.45 Å, where Al had 4 As at 2.46 Å. At a charge of −1, with one unpaired electron and 42% of the atoms' spin on one As, it has 4 As at 2.42 to 2.65 Å, where Al had 4 As at 2.46 Å. At a charge of 0, with two unpaired electrons and 56% of the atoms' spin on three As, it has 4 As at 2.44 to 2.63 Å, where Al had 4 As at 2.46 Å.", "The defect's own relaxation in DD-RSH-CAM gained 0.65 eV at 0, 0.00 eV at −1 and 0.00 eV at −2. With self-interaction taken out, the study in r²SCAN traps a hole 0.99 eV from the valence-band top, at a charge of −1. Methods can differ by half an eV or more on such a carrier, even on one structure.", "At a charge of −1 the defect can capture an electron from the conduction-band bottom, which frees 1.43 eV. The atoms then move, by 2.2 amu^½ Å in mass-weighted distance, and give 0.31 eV to phonons, so the emission peaks at 1.12 eV. Of that relaxation, 0.04 eV is the correction for the cell's size, mostly for the ions' polarisation beyond it. The motion and its forces are only those within the cell. By the forces that set off that motion, the phonons' mean energy is 37 meV, and so the Huang–Rhys factor is 8.5. That makes the band 0.25 eV wide at half its height in the cold, and 0.32 eV at 300 K. The two states' parabolas cross 1.0 eV up, which is the classical barrier to capture without light. Any error in DD-RSH-CAM's gap passes into these energies. Stiff modes rule the phonons' mean energy, so the Huang–Rhys factor is a lower bound. This hybrid's light, as it's calculated here, wasn't checked against measurement.", "The search can miss holes that are trapped on separate anions, and the hybrid was given a further start for them only where its notes say so, on one choice of atoms. So a state with several holes may lie lower than any here, by some tenths of an eV or more, which would move or add levels on the valence band's side.", "A further hole began with its spin parallel to the others. "]}, "run_times": ["HSE06 single point, with a search for lower states, in our DFT code (54 atoms): 133 s on 8 vCPUs (AMD EPYC).", "HSE06 relaxation, with a search for lower states, in our DFT code, 7 runs (54 atoms): 56 to 901 s each on 8 vCPUs (AMD EPYC).", "HSE06 band edges of the host in our DFT code (2 atoms): 4 s on 16 vCPUs (AMD EPYC).", "DD-RSH-CAM single point, with a search for lower states, in our DFT code (54 atoms): 137 s on 8 vCPUs (AMD EPYC).", "DD-RSH-CAM relaxation, with a search for lower states, in our DFT code, 7 runs (54 atoms): 70 to 3,425 s each on 8 vCPUs (AMD EPYC, Intel Xeon).", "DD-RSH-CAM band edges of the host in our DFT code (2 atoms): 8 s on 16 vCPUs (AMD EPYC).", "HSE06 single point, with a search for lower states, in our DFT code (54 atoms): 10 s on one H100.", "DD-RSH-CAM single point, with a search for lower states, in our DFT code (54 atoms): 14 s on one H200.", "HSE06 single point of a reference in our DFT code, 2 runs (1 atoms): 7 to 11 s each on 8 vCPUs (AMD EPYC).", "r²SCAN single point, with a search for lower states, in our DFT code, 3 runs (54 atoms): 28 to 31 s each on 8 vCPUs (AMD EPYC).", "r²SCAN single point of a reference in our DFT code, 2 runs (1 atoms): 2 to 3 s each on 8 vCPUs (AMD EPYC)."]}